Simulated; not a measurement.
{"formula": "BaBiNbO6", "space_group": "P-31c", "property": "dielectric response", "method": {"name": "r²SCAN perturbation theory, at 0 K", "program": "dft", "known_error": "In our tests of r²SCAN on salts of Pb or Bi, without spin–orbit coupling, the static permittivity was typically 17% from the measured one and up to 68% (12 crystals), and no electronic permittivity under 10 was compared with a measurement."}, "notes": ["The indices and the reflectance, at normal incidence, hold well below the gap and above the vibrations, and the polarisability is by Clausius and Mossotti's relation. A single permittivity is a mean over directions, and the single index and the reflectance follow from the mean electronic permittivity. The principal indices are listed lowest first, and the birefringence is their spread.", "Tensors have x along a and y in the plane of a and b, and a Born tensor is that of the atom at its site's listed position, with a row for each direction of the field.", "The listed frequencies are harmonic, at Γ and transverse, with each degenerate set given once. Stability away from Γ wasn't calculated.", "The remaining notes are on the crystal's structure and ground state.", "The gap in r²SCAN is typically 20 to 30% too narrow, by our tests."], "caution": "Some of these results are doubtful; see the notes after them.", "structure": {"cell": {"a": 5.521, "c": 11.337}, "sites": [["Ba", "2b", 0, 0, 0], ["Bi", "2c", "1/3", "2/3", 0.25], ["Nb", "2d", "2/3", "1/3", 0.25], ["O", "12i", 0.0138, 0.3982, 0.6489]], "relaxed_in": "r²SCAN", "starting_structure": "a calculated one from the Alexandria database"}, "values": {"static_permittivity": 18.4, "electronic_permittivity": 4.35, "ionic_permittivity": 14.0, "refractive_index": 2.09, "principal_refractive_indices": [1.777, 2.224, 2.224], "birefringence": 0.446, "reflectance_below_the_gap": 0.124, "electronic_polarisability_Å3_per_formula_unit": 18.8, "static_permittivity_tensor": [[21.2, 0, 0], [0, 21.2, 0], [0, 0, 12.7]], "electronic_permittivity_tensor": [[4.94, 0, 0], [0, 4.94, 0], [0, 0, 3.16]], "born_charges_e": [{"site": "Ba", "mean": 2.9, "tensor": [[2.64, -0.02, 0], [0.02, 2.64, 0], [0, 0, 3.44]]}, {"site": "Bi", "mean": 4.57, "tensor": [[5.65, 0, 0], [0, 5.65, 0], [0, 0, 2.42]]}, {"site": "Nb", "mean": 6.04, "tensor": [[7.32, 0, 0], [0, 7.32, 0], [0, 0, 3.49]]}, {"site": "O", "mean": -2.25, "tensor": [[-2.65, -1.0, -0.3], [-1.08, -2.55, -0.65], [0, -0.65, -1.56]]}], "infrared_active_frequencies_cm-1": [54, 72, 86, 96, 136, 200, 242, 251, 394, 452, 476, 483, 500, 563], "permittivity_that_each_adds": [1.5, 0.06, 1.92, 1.1, 0.63, 0.04, 5.36, 0.11, 1.85, 0.18, 0.73, 0.35, 0.18, 0.0], "other_optical_frequencies_cm-1": [50, 56, 77, 131, 156, 213, 224, 244, 249, 251, 401, 466, 480, 490, 572, 574, 574, 605, 688, 689], "highest_polar_longitudinal_frequency_cm-1": 635}, "ground_state": {"method": "r²SCAN", "program": "dft", "energy_above_hull_meV_per_atom": 62, "magnetic_order": "none"}, "notes_on_the_results": {"notes": ["The k-mesh may be coarse for the vibrations. It wasn't refined further, since a small error in their forces would change the static permittivity by under 4%.", "Of the 14.0 that the ions add to the mean permittivity, 5.36 comes from the vibration at 242 cm⁻¹ (kinetic energy 84% O and 10% Bi), 1.92 from that at 86 cm⁻¹ (74% Ba and 14% Bi) and 1.85 from that at 394 cm⁻¹ (98% O). The lowest vibration that adds 0.1 or more is at 54 cm⁻¹ (46% Bi, 38% Nb and 13% Ba), and adds 1.50. The polar vibrations' mean frequency, weighted by what each adds and taken over inverse squares, is 115 cm⁻¹.", "The lowest optical vibration's kinetic energy is 54% Bi, 23% Nb and 23% O, and the highest one's 100% O.", "The structure's symmetry forbids piezoelectricity."]}, "run_times": {"this_property": ["r²SCAN DFPT Γ-point phonons, permittivity and Born charges with their ground state (18 atoms, 75 k-points, further k-points of its own for the field's response): 90 s on 16 vCPUs (Intel Xeon)."]}}